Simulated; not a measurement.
{"formula": "K2SiAs2", "space_group": "Ibam", "property": "refractive index and optical absorption", "method": {"name": "r²SCAN+rVV10 by independent particles, moved to HSE06's gap, without excitons, local fields, phonons or spin–orbit coupling", "program": "dft", "known_error": "In our tests on 54 crystals with direct gaps over 1.2 eV, it missed the refractive index measured below the gap by 3% on average, while Abbe numbers were about a quarter too high, and absorption near the edge was often only half the measured."}, "notes": ["The onsets share the error of HSE06's gap. In our tests on 150 semiconductors to which it gave 1 to 4 eV, HSE06 missed the measured gap by 0.3 eV on average, and was up to about 1 eV too narrow in ionic ones.", "Coordinates of k are in the reciprocal axes of the conventional cell.", "The remaining notes are on the crystal's structure and ground state.", "The gap in r²SCAN+rVV10 is typically 20 to 30% too narrow, by our tests."], "caution": "Some of these results are doubtful; see the notes after them.", "structure": {"cell": {"a": 6.932, "b": 13.216, "c": 6.323}, "sites": [["K", "8j", 0.1629, 0.3563, 0], ["Si", "4a", 0, 0, 0.25], ["As", "8j", 0.1688, 0.101, 0]], "relaxed_in": "r²SCAN+rVV10", "starting_structure": "a calculated one from the Materials Project"}, "values": {"refractive_index_at_long_wavelengths": 2.46, "electronic_permittivity": 6.05, "refractive_index_at_589_nm": 2.79, "refractive_index_at_589_nm_by_polarisation": {"along a": 2.51, "along b": 2.65, "along c": 3.17}, "birefringence_at_long_wavelengths": 0.397, "birefringence_at_589_nm": 0.659, "abbe_number": null, "onset_of_direct_absorption_at_1_per_μm_eV": 2.15, "onset_above_band_gap_eV": 0.43, "onset_of_direct_absorption_at_10_per_μm_eV": 3.13, "direct_absorption_at_589_nm_per_μm": 0.59, "efficiency_of_an_ideal_solar_cell_0.5_μm_thick_by_direct_absorption_percent": 14.5}, "ground_state": {"method": "r²SCAN+rVV10", "program": "dft", "energy_above_hull_meV_per_atom": 0, "magnetic_order": "none"}, "notes_on_the_results": {"notes": ["Every transition is moved up by 0.47 eV, which makes the least direct gap 2.08 eV, as in HSE06. The band gap in HSE06 is 1.72 eV, and without phonons nothing is absorbed between the two.", "The transition across r²SCAN+rVV10's least direct gap, at the zone-boundary point k = (0, 1, 0), is weak: its Kane energy 2|p|²/m is 0.38 eV, as a mean over polarisations (0.00 along a, 0.00 along b and 1.1 along c). The first transition at that point whose mean Kane energy is 1 eV or more lies 1.54 eV higher.", "Some polarisation reaches 1 per μm at 2.09 eV, and at 2.47 eV all of them do, a spread of 0.38 eV. By axis, it is first reached at 2.47 eV along a, 2.30 eV along b and 2.09 eV along c.", "Up to 9 eV, the mean ε₂, smoothed, has peaks of 11 at 4.2 eV, 10 at 4.8 eV and 8.0 at 6.1 eV.", "Light of 589 nm lies above the direct gap, so the index there is the real part of a complex one, which we haven't tested and which can change fast with the wavelength. The mean index rises by 0.2622 from 656 to 486 nm, for an Abbe number of 6.8, which doesn't count, since the crystal absorbs at or near those wavelengths.", "Sunlight (AM1.5G) offers 22.0 mA/cm² above the band gap of 1.72 eV, of which a film 500 nm thick on a mirror, with no reflection at its front, absorbs 11.3 by direct transitions. With only the radiative loss of a perfect absorber with that gap, a film's efficiency would be 14.5%. With so indirect a gap a real film also absorbs with a phonon's help, as silicon does, and could be far more efficient."]}, "run_times": {"this_property": ["HSE06 single point with band energies (10 atoms, 48 k-points, bands at 3 k-points): 27 s on 16 vCPUs (AMD EPYC).", "r²SCAN+rVV10 single point with independent-particle optics, 2 runs (10 atoms, 72 k-points): 28 s (1 k-point for the optics, 19 empty bands) and 3.4 min (52 empty bands) on 4 vCPUs (AMD EPYC).", "Together these used 23 vCPU-minutes."]}}